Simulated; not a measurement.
{"formula": "GaAlAs2", "space_group": "I-42d", "property": "orbital make-up of the electronic states", "method": {"name": "r²SCAN, with Löwdin's projections of the states", "program": "our DFT code", "known_error": "In our tests on 61 crystals, our DFT code and VASP agreed within 0.05 eV on a centre and 1 point on a share nine times in ten, but another choice of orbitals often changes a share by 10 to 60% of itself, and typically moves a centre by 0.1 eV, or by 0.3 for an early metal's d and 0.7 for a metal's p."}, "notes": ["Our DFT code projects the states on free atoms' orbitals, made orthogonal by Löwdin's method, and our own script averages over energy, so counts and shares are approximate.", "A shell's centre is the mean energy of the middle 80% of its filled states, over all its element's atoms, and its marks are the means around their 10% and 90% points. Its count includes its share of the bonds, so a formally empty shell has one too.", "Energies are from the valence-band top, and states are counted down to −17 eV. A shell may have gaps between its marks, so its centre is a mean and needn't be a level. Weight in a distant band can pull a mark far out, and the centre too.", "The shares of the highest filled and the lowest empty state are means over any states that are degenerate with them. Those within 0.3 eV can differ, since a flatter band nearby can outweigh that state.", "The rest of the states lies in shells that aren't named, such as most elements' outer s, or in no orbital, as between the atoms.", "The remaining notes are on the crystal's structure and ground state.", "The gap in r²SCAN is typically 20 to 30% too narrow, by our tests."], "structure": {"cell": {"a": 5.672, "c": 11.349}, "sites": [["Ga", "4a", 0, 0, 0], ["Al", "4b", 0, 0, 0.5], ["As", "8d", 0.2501, 0.25, 0.125]], "relaxed_in": "r²SCAN", "starting_structure": "a calculated one from the Alexandria database"}, "values": {"filled_shells": {"Ga 4s": {"electrons_per_atom": 1.1, "centre_eV": -6.79, "lower_mark_eV": -11.7, "upper_mark_eV": -3.7}, "Ga 4p": {"electrons_per_atom": 1.8, "centre_eV": null, "lower_mark_eV": null, "upper_mark_eV": -1.2}, "Al 3p": {"electrons_per_atom": 1.7, "centre_eV": null, "lower_mark_eV": null, "upper_mark_eV": -1.2}, "As 4s": {"electrons_per_atom": 1.4, "centre_eV": -10.86, "lower_mark_eV": -12.0, "upper_mark_eV": -7.1}, "As 4p": {"electrons_per_atom": 3.8, "centre_eV": -2.75, "lower_mark_eV": -5.8, "upper_mark_eV": -0.9}}, "shares_within_0.3_eV_of_the_valence_band_top_percent": {"As 4p": 85, "Ga 4p": 8, "Al 3p": 5, "the rest": 2}, "shares_within_0.3_eV_of_the_conduction_band_bottom_percent": {"Al 3p": 26, "Ga 4p": 22, "As 4s": 18, "Ga 4s": 11, "As 4p": 10, "the rest": 13}, "shares_of_the_highest_filled_state_percent": {"As 4p": 88, "Ga 4p": 6, "Al 3p": 4, "the rest": 2}, "shares_of_the_lowest_empty_state_percent": {"Al 3p": 34, "Ga 4p": 32, "As 4s": 23, "the rest": 11}}, "ground_state": {"method": "r²SCAN", "program": "our DFT code", "energy_above_hull_meV_per_atom": 4, "magnetic_order": "none"}, "notes_on_the_results": {"notes": ["Part of Ga 4p lies far down, among the s bands, which pull its lower mark down to −11.1 eV, and can pull its centre too, which comes out at −4.28 eV, so neither is given as a value.", "Part of Al 3p lies far down, among the s bands, which pull its lower mark down to −11.2 eV, and can pull its centre too, which comes out at −4.48 eV, so neither is given as a value."]}, "run_times": {"this_property": ["Our DFT code, r²SCAN single point with density of states (8 atoms, 5×5×5 k-mesh, 11×11×11 k-mesh for the density of states): 14 s on 16 vCPUs (AMD EPYC)."]}}